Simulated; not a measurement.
{"material": "amorphous Ge₅₀Te₃₉Se₁₁", "family": "selector and phase-change alloys", "design": {"base": "Ge", "second": "Se", "second_percent": 11, "third": "Te", "third_percent": 39, "fourth": null, "fourth_percent": 0}, "nominal_atomic_percent": {"Ge": 50.0, "Se": 11.0, "Te": 39.0}, "method": "One cell of this glass, which learned potentials quenched from the melt and DFT then relaxed. One cell's values scatter about the glass's. The melts were cooled under a load, which was chosen to bring six trial glasses near their measured densities. So fast a quench leaves more disorder than a real glass has, and the composition may really crystallise or unmix. VASP then calculated the cells in r²SCAN+rVV10 at one k-point, without spin. A cell counts as relaxed if no force is over 0.15 eV/Å. A learned potential proposes how the ions follow a strain or a field, and directions in which it slides are pinned. That can leave one cell's modulus a fifth too high. The moduli are Voigt's averages, an upper bound. Neighbours are counted within 0.4 Å of the sum of their covalent radii but not across four-membered rings, and their means are over the atoms. The mean bond length averages each kind of bond's median. The formation energy is from the elements' crystals and molecules, whose runs had their own cutoff and k-meshes, with no correction. The electrons' responses are plain r²SCAN's. The spectrum is of independent electrons on a finer mesh, with the empty bands raised by HSE06's shift. Tauc's line is fitted where α is 100,000 to 400,000 per cm. The index is at 1550 nm, from that spectrum alone. The index leaves out the defects' absorption, below the Tauc gap or under 0.25 eV in r²SCAN. A nearly gapless cell's index can be a fifth from the others'.", "check_against_measurements": {"summary": "Against measurements on chalcogenide films and glasses, this method's mean error, and its root-mean-square error in a change, were: density 3% low and 4% (32 cases, and 1 with no value); Young's modulus 14% low and 20% (32 cases); index 7% high and 11% (18 cases); dielectric constant κ 4% high and 24% (8 cases, and 2 with no value); Tauc gap 22% low and 29% (27 cases). Over amorphous materials of all sorts, they were 1% high and 2% for 50 bond lengths, and 1% high and 13% for 53 coordination numbers. Between like materials the Tauc gap did no better than predicting no change. There were too few cases to judge dielectric constant κ. No formation energy or thermal conductivity was compared.", "properties": {"density": {"bar": "met", "least_change_taken_as_resolved": "10%"}, "Young's modulus": {"bar": "missed, with an error in a change of 20%, against a bar of 13% and 44% for predicting no change", "least_change_taken_as_resolved": "22%"}, "refractive index": {"bar": "missed, with an error in a change of 11%, against a bar of 3.5% and 22% for predicting no change", "least_change_taken_as_resolved": "13%"}, "mean bond length": {"bar": "missed, with an error in a change of 2.7% among films, against a bar of 2% and 22% for predicting no change", "least_change_taken_as_resolved": "4%"}, "mean coordination number": {"bar": "missed, with an error in a change of 13% (15% among films), against a bar of 10% and 69% for predicting no change", "least_change_taken_as_resolved": "17%"}}, "failed": {"Tauc gap, between like materials": "an error in a change of 29%, against a bar of 9% and 24% for predicting no change"}}, "atoms_in_the_cell": {"Ge": 50, "Se": 11, "Te": 39}, "density_g_per_cm3": 5.372, "youngs_modulus_gpa": 28.674, "mean_coordination": 2.98, "mean_bond_length_angstrom": 2.668, "formation_energy_ev_per_atom": 0.032, "refractive_index": 4.387, "tauc_gap_ev": 0.501, "bulk_modulus_gpa": 21.668, "shear_modulus_gpa": 11.206, "hse06_gap_between_levels_at_gamma_ev": 0.352, "failures": ["It gave no response to a field. Its gap in r²SCAN is under 0.25 eV, which is too narrow for a finite field."], "structure_from_the_learned_potential": {"cubic_cell_side_angstrom": 14.203, "positions_angstrom": {"Ge": [[9.824, 7.813, 4.21], [2.949, 0.904, 13.823], [7.772, 2.233, 10.695], [0.119, 6.723, 13.987], [1.64, 8.075, 8.91], [6.184, 4.876, 3.855], [13.337, 9.893, 2.33], [2.034, 1.024, 5.1], [8.273, 10.795, 10.275], [9.356, 0.97, 3.555], [10.864, 4.68, 2.11], [9.001, 10.653, 7.947], [14.127, 9.449, 5.992], [3.263, 5.769, 1.898], [9.142, 4.259, 5.818], [7.295, 1.189, 5.09], [1.598, 10.214, 2.695], [4.202, 6.974, 10.935], [2.196, 10.246, 10.072], [8.466, 6.871, 8.269], [11.148, 9.499, 12.98], [4.975, 13.534, 9.238], [13.718, 0.701, 8.232], [0.743, 11.503, 13.864], [13.522, 2.787, 11.922], [9.926, 10.767, 2.145], [4.831, 9.337, 0.126], [13.04, 1.882, 4.028], [2.46, 4.933, 8.309], [5.56, 0.635, 3.465], [11.643, 7.033, 10.177], [6.465, 11.865, 2.042], [14.004, 6.577, 3.545], [10.095, 4.025, 13.829], [6.844, 6.759, 2.205], [12.613, 0.542, 12.738], [9.727, 12.859, 7.02], [9.715, 7.684, 11.833], [8.938, 12.898, 13.515], [7.937, 9.638, 4.434], [12.26, 13.621, 6.515], [1.105, 12.035, 11.437], [2.112, 1.979, 10.247], [2.039, 12.014, 6.494], [3.478, 3.394, 5.18], [12.472, 11.087, 0.283], [8.649, 1.639, 8.341], [4.76, 4.156, 11.71], [2.536, 12.566, 2.366], [8.51, 5.717, 12.819]], "Se": [[12.315, 9.978, 4.51], [7.649, 8.638, 11.051], [10.964, 12.831, 1.057], [4.052, 3.306, 9.368], [2.081, 9.461, 4.955], [8.563, 11.917, 3.906], [3.829, 9.33, 11.638], [14.183, 11.125, 7.684], [10.26, 14.114, 9.085], [12.734, 7.638, 1.572], [9.158, 7.24, 1.888]], "Te": [[3.953, 11.135, 8.316], [2.089, 0.382, 7.731], [11.776, 5.436, 4.647], [0.553, 3.344, 5.378], [4.171, 11.956, 0.318], [10.592, 8.596, 7.89], [12.158, 2.281, 1.664], [4.387, 12.674, 4.361], [9.832, 1.826, 12.272], [3.621, 6.04, 4.582], [6.823, 9.893, 6.784], [14.007, 13.611, 4.335], [4.072, 7.241, 8.15], [13.297, 13.365, 10.394], [11.06, 1.776, 5.75], [10.441, 11.594, 11.518], [7.26, 4.841, 10.588], [13.29, 8.792, 11.642], [13.701, 3.181, 9.263], [6.412, 3.255, 6.401], [5.647, 9.042, 3.022], [14.022, 7.169, 7.235], [7.744, 6.546, 5.506], [7.08, 0.254, 1.386], [1.85, 3.256, 12.769], [8.562, 3.447, 2.773], [5.809, 1.719, 12.352], [12.286, 5.064, 12.555], [7.117, 13.765, 7.169], [7.992, 10.483, 0.19], [10.149, 4.729, 8.358], [4.073, 2.618, 2.651], [0.488, 14.108, 0.288], [0.762, 4.739, 1.791], [6.667, 12.6, 11.145], [6.178, 6.19, 13.938], [1.539, 6.146, 10.691], [3.119, 13.739, 11.432], [2.438, 8.295, 1.069]]}}, "structure_relaxed_by_dft": {"cubic_cell_side_angstrom": 14.308, "positions_angstrom": {"Ge": [[9.936, 7.897, 4.254], [2.726, 0.947, 14.052], [7.636, 2.057, 10.96], [0.145, 6.876, 13.887], [1.702, 8.163, 8.923], [6.322, 5.044, 4.003], [13.442, 9.95, 2.297], [2.07, 1.298, 5.168], [8.373, 10.835, 10.339], [9.524, 0.983, 3.574], [10.999, 4.691, 2.024], [9.038, 10.801, 7.964], [14.244, 9.593, 5.98], [3.274, 5.8, 1.9], [9.667, 4.386, 5.678], [7.343, 1.231, 5.07], [1.594, 10.352, 2.66], [4.308, 7.082, 10.997], [2.228, 10.373, 10.091], [8.426, 7.038, 8.385], [11.259, 9.421, 13.101], [5.06, 13.626, 9.418], [13.85, 0.781, 8.252], [0.673, 11.452, 13.807], [13.539, 2.891, 11.923], [9.965, 10.837, 2.219], [4.783, 9.292, 0.038], [13.033, 1.895, 4.2], [2.531, 4.911, 8.437], [5.656, 0.607, 3.384], [11.62, 6.904, 10.09], [6.515, 11.897, 2.012], [14.262, 6.561, 3.46], [10.111, 4.115, 13.923], [6.91, 6.879, 2.222], [12.646, 0.603, 12.757], [9.797, 13.022, 7.009], [9.789, 7.608, 11.862], [9.136, 12.893, 13.564], [8.0, 9.703, 4.464], [12.416, 13.63, 6.587], [1.169, 12.214, 11.462], [2.05, 1.883, 10.397], [2.108, 12.225, 6.472], [3.694, 3.323, 5.103], [12.512, 11.135, 0.254], [8.558, 1.602, 8.505], [4.715, 4.153, 11.866], [2.599, 12.7, 2.294], [8.468, 5.721, 12.919]], "Se": [[12.415, 9.962, 4.483], [7.74, 8.664, 11.133], [11.048, 12.894, 1.101], [4.068, 3.216, 9.574], [2.067, 9.55, 4.911], [8.48, 12.025, 3.885], [3.842, 9.452, 11.676], [14.295, 11.353, 7.61], [10.263, 14.264, 9.136], [12.956, 7.642, 1.541], [9.22, 7.307, 1.895]], "Te": [[3.984, 11.278, 8.353], [2.161, 0.43, 7.758], [11.935, 5.715, 4.869], [0.417, 3.393, 5.521], [4.237, 11.949, 0.283], [10.571, 8.665, 7.865], [12.187, 2.227, 1.787], [4.526, 12.695, 4.235], [9.77, 1.847, 12.608], [3.732, 6.052, 4.624], [6.844, 9.951, 6.816], [13.984, 13.742, 4.34], [4.16, 7.247, 8.233], [13.433, 13.556, 10.467], [11.051, 1.725, 5.914], [10.623, 11.514, 11.549], [7.25, 4.72, 10.744], [13.669, 8.926, 12.06], [13.735, 3.274, 9.271], [6.164, 3.244, 6.344], [5.682, 9.167, 2.932], [14.11, 7.329, 7.31], [7.909, 6.562, 5.6], [7.229, 0.172, 1.337], [1.763, 3.231, 12.879], [8.74, 3.546, 3.013], [5.695, 1.777, 12.744], [12.293, 5.179, 12.593], [7.111, 13.893, 7.177], [8.121, 10.534, 0.182], [10.23, 4.988, 8.696], [4.19, 2.608, 2.542], [0.308, 14.099, 0.273], [0.859, 4.624, 1.84], [6.728, 12.554, 11.335], [6.159, 6.13, 14.146], [1.615, 6.229, 10.718], [3.222, 13.921, 11.622], [2.406, 8.351, 1.047]]}}, "run_times": ["melt and quench on a learned NEP in LAMMPS, and an anneal on PET-MAD-S 1.6, 6 runs (100 atoms): 1,053 to 1,676 s each on 4 vCPUs (AMD EPYC).", "r²SCAN+rVV10 relaxation in VASP, 6 runs (100 atoms): 690 to 1,292 s each on 16 vCPUs (AMD EPYC, Intel Xeon).", "r²SCAN response to a field in VASP, 2 runs (100 atoms): 3,138 to 3,631 s each on 16 vCPUs (AMD EPYC).", "r²SCAN+rVV10 force constants in VASP, 2 runs (100 atoms): 710 to 939 s each on 16 vCPUs (AMD EPYC, Intel Xeon).", "r²SCAN+rVV10 elastic constants in VASP, 6 runs (100 atoms): 704 to 1,233 s each on 16 vCPUs (AMD EPYC).", "HSE06 levels in VASP, 4 runs (100 atoms): 142 to 387 s each on 16 vCPUs (AMD EPYC).", "r²SCAN optical spectrum in VASP, 4 runs (100 atoms): 293 to 821 s each on 16 vCPUs (AMD EPYC).", "r²SCAN response to a field in VASP, with no result, 2 runs: 50 to 97 s each on 16 vCPUs (AMD EPYC, Intel Xeon)."]}